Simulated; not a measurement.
{"material": "amorphous SiO₂/largely crystalline HfO₂ with an oxide layer of 50% Gd and 50% Ta", "family": "dipole layers between amorphous silica and largely crystalline hafnia", "design": {"dopant": "Gd", "codopant": "Ta", "share": 50}, "added_cations_1e14_per_cm2": {"Gd": 3.63, "Ta": 3.63}, "method": "Learned potentials made this structure. NEP89 quenched the two films, and PET-MAD relaxed them, and then, with every mass set to 25 u, melted the middle of the stack at 5000 K, held it at 3200 K for 4.5 ps, cooled it to 1400 K in 9 ps and then to 100 K, and relaxed it. r²SCAN in VASP at 420 eV (PAW, Γ point, dipole correction) then relaxed it for up to 12 steps, towards 0.12 eV/Å. Atoms tagged 0 stayed where the potentials put them, and those tagged 2 moved as one body. A threshold shift is the vacuum step of a blank, which is the same stack with a layer of HfO₂, less this stack's. The learned potential is poor for open 4f shells, so it melted Y in place of Gd, and only the DFT relaxation tells the two apart. There Gd is trivalent, with its 4f electrons held in the core, so their levels are left out of the gap. Our DFT code has no PAW file of Eu, Gd or Yb with 4f in the core, so VASP calculated these cells. The undoped ones are our DFT code's.", "check_against_measurements": "This method missed its check: for six elements, differences between mean shifts were 0.32 V off, where 0.25 was allowed and predicting no change gives 0.44. That supports a large change's direction, and not its size. The other quantities are unchecked. Measured with Gd alone, in other stacks: about −0.35 V from a cap of unknown dose, though +0.11 V without the gate's silicon overlayer (Caraveo-Frescas et al., Applied Physics Letters, 2012).", "limits": "There is no silicon channel, gate metal or fixed charge, and the layer was put at the interface by hand. The potentials have no explicit long-range electrostatics. PET-MAD's energies favour large dipoles more than r²SCAN's do, so it probably exaggerates differences between layers. The slab's free faces can set its gap. The melt's height is fixed by an assumed volume for each oxide, which the added thickness mostly repeats.", "note": "This is one small glass. Its step scatters from glass to glass by 0.6 to 1.2 V, depending on the layer, so only the mean of many is a prediction. A state's shares are of its weight inside VASP's PAW spheres, and another division would give other shares.", "zero_of_the_shifts": "The blank only adds HfO₂ to HfO₂, which should shift nothing, yet its vacuum step lies 0.26 ± 0.05 V from that of the stack with no layer, for an unknown cause. So the zero of these shifts is unsure by about that much, and those from the blank were mostly more negative than the measured ones. This layer's mean shift is negative from the blank and positive from the stack with no layer, so the calculation doesn't show which way it moves a threshold.", "threshold_shift_of_all_cells_V": {"mean": -0.164, "standard_error": 0.07, "cells": 128, "mean_from_the_stack_with_no_layer": 0.1}, "r2SCAN": {"vacuum_step_hafnia_less_silica_eV": -2.671, "slab_gap_eV": 2.451, "highest_filled_state_shares": {"O": 0.97, "Si": 0.01, "Hf": 0.0, "Ta": 0.0, "Gd": 0.02}, "lowest_empty_state_shares": {"O": 0.14, "Si": 0.0, "Hf": 0.15, "Ta": 0.64, "Gd": 0.07}, "threshold_shift_V": 1.243, "largest_force_left_eV_per_angstrom": 0.093, "dopants": {"Gd": {"effective_coordination_number": 4.37, "oxygen_bond_angstrom": 2.229, "share_of_its_oxygens_on_Si": 0.65, "share_of_its_oxygens_on_Hf": 0.18}, "Ta": {"effective_coordination_number": 4.92, "oxygen_bond_angstrom": 1.931, "share_of_its_oxygens_on_Si": 0.16, "share_of_its_oxygens_on_Hf": 0.68}}, "Si_O_Si_bridges": 40, "oxygens_on_one_Si": 16, "O_O_bonds": 0}, "structure_from_the_learned_potentials": {"cell_angstrom": [10.5, 10.5, 30.0], "elements": "O Si Si Si O O O Si O O O Si Si O Si O Si Si Si O Si O O Si O O O Si Si O O O O O Si O O Si O O Si O O O O Si O O Si O O O O Si O Si O O O Si Si O O Si O O O O O O O O O O O O O O O Hf O O O Hf O O O Hf O O Hf O Hf O O O O Hf O O O Hf O O Hf O O Hf Hf Hf O O O Hf O Hf O O O O O Hf Hf Hf Hf O O O Hf Hf O O Hf O O O Hf Hf Hf O Hf O O O Ta O O O O Gd O O O Ta Gd Gd Ta Gd O O O O O O O O O Ta", "tags": "001111000001101110010001101001100011101001111100110101001111100011011110122121111112121212212111211222211221211221212212121221111222122211212221111111111111111111111111", "positions_angstrom": [[3.377, 3.662, 6.114], [4.443, 4.417, 7.097], [7.594, 7.25, 8.628], [5.86, 2.282, 14.13], [6.961, 10.016, 11.003], [2.133, 7.886, 12.633], [4.053, 10.207, 8.562], [3.452, 9.07, 7.559], [10.32, 10.194, 5.927], [0.429, 7.787, 7.21], [9.6, 4.135, 7.425], [3.277, 1.02, 13.753], [4.821, 2.784, 9.553], [0.727, 4.237, 5.47], [7.899, 6.815, 15.157], [3.279, 9.915, 13.841], [3.336, 8.915, 12.514], [1.226, 7.245, 8.559], [0.24, 4.218, 8.544], [7.05, 7.135, 13.82], [5.361, 7.169, 7.042], [0.87, 9.965, 8.382], [9.397, 2.346, 5.436], [8.505, 10.255, 11.303], [1.024, 1.068, 10.264], [4.699, 8.564, 6.655], [8.113, 4.354, 11.581], [9.644, 3.925, 5.838], [10.428, 0.563, 9.057], [3.173, 9.932, 11.218], [9.082, 0.197, 9.81], [4.219, 6.012, 6.975], [7.773, 5.666, 8.069], [6.551, 6.678, 6.05], [2.553, 0.909, 10.867], [5.921, 5.799, 11.925], [10.147, 3.984, 10.025], [0.819, 9.331, 6.882], [5.303, 2.67, 15.64], [2.749, 7.837, 8.397], [1.814, 3.294, 6.316], [7.904, 8.716, 8.081], [2.257, 1.422, 12.492], [10.064, 0.445, 14.977], [9.411, 6.259, 15.044], [3.902, 6.146, 15.607], [6.019, 4.172, 6.705], [0.948, 5.666, 8.655], [6.522, 4.295, 11.847], [5.625, 3.507, 10.799], [9.992, 1.498, 7.804], [8.993, 0.898, 12.325], [1.41, 1.772, 5.906], [5.591, 6.832, 13.107], [2.364, 9.515, 6.431], [7.235, 5.285, 6.56], [2.34, 6.217, 15.353], [3.554, 1.992, 10.266], [0.459, 7.82, 9.89], [9.71, 4.634, 11.47], [9.664, 7.555, 10.812], [4.112, 3.984, 8.622], [5.928, 7.349, 8.57], [10.37, 1.303, 6.222], [8.321, 7.054, 10.076], [4.699, 6.014, 14.201], [1.483, 3.366, 7.914], [6.387, 3.591, 13.358], [5.837, 1.797, 8.842], [10.034, 6.257, 11.784], [4.79, 8.137, 12.582], [8.346, 4.826, 5.443], [8.476, 1.529, 20.912], [3.29, 5.38, 22.746], [10.288, 0.129, 22.743], [8.407, 4.003, 20.371], [6.788, 7.908, 22.556], [4.955, 4.088, 20.745], [0.096, 4.29, 18.739], [3.286, 8.287, 20.475], [6.946, 9.37, 18.757], [1.752, 1.471, 20.794], [10.276, 9.454, 18.558], [10.29, 3.906, 24.132], [3.261, 9.751, 19.039], [8.538, 2.613, 24.503], [1.442, 6.687, 20.957], [1.539, 1.243, 23.026], [1.492, 0.308, 17.1], [5.038, 7.865, 24.511], [3.29, 3.905, 24.129], [8.613, 9.317, 20.573], [5.041, 1.242, 23.026], [0.269, 6.806, 18.756], [5.075, 6.77, 20.925], [4.75, 1.513, 13.296], [3.288, 2.654, 22.542], [8.539, 0.32, 19.226], [4.909, 1.511, 20.796], [1.543, 5.053, 24.563], [3.289, 0.127, 22.74], [8.539, 6.498, 23.043], [1.538, 2.612, 24.497], [6.172, 4.168, 18.614], [3.133, 2.906, 16.716], [8.539, 10.309, 24.56], [10.29, 5.382, 22.75], [6.894, 8.041, 20.445], [10.288, 9.162, 24.138], [1.475, 0.22, 19.202], [10.249, 1.511, 19.085], [5.039, 2.611, 24.498], [10.282, 2.658, 22.545], [6.348, 4.058, 16.707], [5.04, 5.052, 24.561], [10.219, 7.981, 20.345], [10.28, 7.909, 22.557], [8.536, 7.866, 24.518], [8.718, 0.311, 17.058], [6.788, 2.656, 22.543], [4.689, 7.382, 16.375], [8.538, 1.246, 23.028], [6.762, 2.954, 20.419], [5.041, 6.494, 23.04], [6.79, 3.905, 24.131], [6.793, 1.474, 18.969], [6.154, 7.042, 18.639], [1.48, 4.076, 20.791], [5.083, 0.241, 19.108], [3.289, 9.161, 24.135], [6.791, 5.381, 22.748], [1.54, 10.308, 24.557], [10.12, 3.048, 20.41], [5.038, 10.308, 24.558], [1.536, 7.866, 24.51], [8.541, 5.054, 24.564], [4.803, 5.552, 19.336], [3.272, 2.872, 20.423], [6.789, 9.16, 24.137], [8.102, 3.036, 16.824], [1.539, 6.495, 23.04], [6.79, 0.128, 22.743], [3.287, 7.906, 22.555], [8.515, 6.83, 20.854], [6.091, 8.388, 17.182], [0.103, 3.948, 12.592], [9.348, 8.857, 11.725], [2.77, 1.816, 15.047], [9.704, 2.951, 14.932], [6.236, 10.172, 8.949], [7.209, 5.65, 16.071], [0.514, 8.42, 15.601], [7.124, 1.317, 14.518], [1.498, 5.491, 19.404], [9.996, 4.487, 16.561], [0.852, 6.938, 13.978], [8.608, 1.587, 15.608], [0.128, 1.906, 13.107], [1.46, 3.714, 16.556], [1.398, 9.214, 20.592], [7.642, 8.184, 16.083], [5.145, 9.277, 20.555], [3.104, 4.336, 18.871], [5.23, 10.01, 17.107], [3.483, 1.818, 18.502], [4.293, 4.802, 16.55], [3.147, 6.799, 19.083], [0.031, 9.857, 16.562]]}, "structure_after_r2SCAN": {"cell_angstrom": [10.5, 10.5, 30.0], "elements": "O Si Si Si O O O Si O O O Si Si O Si O Si Si Si O Si O O Si O O O Si Si O O O O O Si O O Si O O Si O O O O Si O O Si O O O O Si O Si O O O Si Si O O Si O O O O O O O O O O O O O O O Hf O O O Hf O O O Hf O O Hf O Hf O O O O Hf O O O Hf O O Hf O O Hf Hf Hf O O O Hf O Hf O O O O O Hf Hf Hf Hf O O O Hf Hf O O Hf O O O Hf Hf Hf O Hf O O O Ta O O O O Gd O O O Ta Gd Gd Ta Gd O O O O O O O O O Ta", "tags": "001111000001101110010001101001100011101001111100110101001111100011011110122121111112121212212111211222211221211221212212121221111222122211212221111111111111111111111111", "positions_angstrom": [[3.377, 3.662, 6.114], [4.443, 4.417, 7.097], [7.593, 7.256, 8.589], [5.566, 2.465, 14.041], [6.915, 9.946, 10.952], [1.834, 8.075, 12.64], [4.053, 10.207, 8.562], [3.452, 9.07, 7.559], [10.32, 10.194, 5.927], [0.429, 7.787, 7.21], [9.6, 4.135, 7.425], [3.057, 1.095, 13.703], [4.793, 2.779, 9.54], [0.727, 4.237, 5.47], [7.524, 6.928, 15.131], [3.211, 10.0, 13.787], [3.118, 8.989, 12.464], [1.226, 7.245, 8.559], [0.24, 4.218, 8.544], [6.659, 7.239, 13.817], [5.361, 7.169, 7.042], [0.87, 9.965, 8.382], [9.397, 2.346, 5.436], [8.446, 10.221, 11.274], [0.963, 1.16, 10.208], [4.699, 8.564, 6.655], [8.02, 4.431, 11.55], [9.644, 3.925, 5.838], [10.428, 0.563, 9.057], [3.015, 9.985, 11.167], [9.092, 0.132, 9.808], [4.219, 6.012, 6.975], [7.773, 5.666, 8.069], [6.551, 6.678, 6.05], [2.46, 0.98, 10.829], [5.784, 5.851, 11.827], [10.121, 3.994, 10.028], [0.819, 9.331, 6.882], [4.934, 2.879, 15.514], [2.749, 7.837, 8.397], [1.814, 3.294, 6.316], [7.931, 8.695, 8.003], [2.058, 1.449, 12.436], [9.566, 0.389, 14.948], [8.998, 6.317, 14.941], [3.552, 6.189, 15.42], [6.019, 4.172, 6.705], [0.948, 5.666, 8.655], [6.432, 4.367, 11.795], [5.587, 3.492, 10.792], [9.992, 1.498, 7.804], [8.856, 0.893, 12.298], [1.41, 1.772, 5.906], [5.298, 6.82, 13.005], [2.364, 9.515, 6.431], [7.235, 5.285, 6.56], [1.994, 6.216, 15.172], [3.511, 2.024, 10.266], [0.448, 7.832, 9.882], [9.623, 4.641, 11.442], [9.634, 7.579, 10.769], [4.112, 3.984, 8.622], [5.928, 7.349, 8.57], [10.37, 1.303, 6.222], [8.291, 7.092, 10.049], [4.384, 5.925, 14.045], [1.483, 3.366, 7.914], [6.254, 3.729, 13.334], [5.822, 1.812, 8.827], [9.977, 6.259, 11.726], [4.49, 8.1, 12.47], [8.346, 4.826, 5.443], [7.807, 1.581, 20.771], [2.616, 5.432, 22.572], [9.615, 0.181, 22.569], [7.81, 4.035, 20.26], [6.115, 7.959, 22.382], [4.319, 4.139, 20.579], [-0.476, 4.247, 18.597], [2.682, 8.35, 20.321], [6.391, 9.409, 18.64], [1.116, 1.529, 20.622], [9.57, 9.42, 18.515], [9.616, 3.958, 23.958], [2.607, 9.888, 18.993], [7.864, 2.664, 24.329], [0.745, 6.704, 20.807], [0.866, 1.295, 22.852], [0.844, 0.221, 17.086], [4.365, 7.917, 24.337], [2.616, 3.956, 23.954], [7.959, 9.355, 20.503], [4.367, 1.294, 22.852], [-0.395, 6.791, 18.595], [4.41, 6.824, 20.754], [4.436, 1.761, 13.192], [2.614, 2.705, 22.368], [7.881, 0.346, 19.13], [4.264, 1.556, 20.673], [0.869, 5.104, 24.388], [2.616, 0.178, 22.566], [7.866, 6.55, 22.869], [0.865, 2.664, 24.322], [5.656, 4.268, 18.543], [2.768, 3.038, 16.589], [7.866, 10.361, 24.386], [9.616, 5.434, 22.576], [6.241, 8.099, 20.292], [9.615, 9.214, 23.964], [0.754, 0.186, 19.138], [9.599, 1.5, 18.996], [4.366, 2.663, 24.324], [9.608, 2.709, 22.37], [5.967, 4.189, 16.655], [4.366, 5.103, 24.387], [9.54, 7.985, 20.189], [9.607, 7.961, 22.383], [7.863, 7.918, 24.344], [8.129, 0.369, 17.0], [6.114, 2.707, 22.369], [4.302, 7.504, 16.058], [7.865, 1.297, 22.854], [6.147, 3.017, 20.272], [4.368, 6.546, 22.865], [6.117, 3.956, 23.957], [6.158, 1.526, 18.84], [5.49, 7.134, 18.468], [0.868, 4.115, 20.659], [4.442, 0.323, 18.945], [2.616, 9.212, 23.961], [6.118, 5.432, 22.574], [0.867, 10.359, 24.382], [9.511, 3.076, 20.256], [4.365, 10.359, 24.383], [0.863, 7.918, 24.336], [7.868, 5.105, 24.39], [4.183, 5.598, 19.156], [2.673, 2.918, 20.267], [6.116, 9.212, 23.963], [7.648, 3.119, 16.719], [0.866, 6.547, 22.866], [6.117, 0.179, 22.569], [2.613, 7.957, 22.38], [7.84, 6.865, 20.685], [5.618, 8.478, 17.017], [-0.069, 3.976, 12.648], [9.313, 8.841, 11.746], [2.438, 1.823, 15.001], [9.364, 2.93, 14.909], [6.244, 10.174, 8.867], [6.824, 5.799, 16.089], [0.047, 8.369, 15.563], [6.713, 1.369, 14.418], [0.882, 5.521, 19.27], [9.571, 4.564, 16.398], [0.489, 6.991, 13.828], [8.169, 1.621, 15.544], [-0.046, 1.908, 13.18], [1.092, 3.81, 16.425], [0.743, 9.188, 20.478], [7.322, 8.309, 16.06], [4.527, 9.329, 20.381], [2.509, 4.392, 18.736], [4.669, 10.064, 17.003], [3.091, 1.947, 18.324], [3.912, 4.965, 16.534], [2.507, 6.862, 18.95], [-0.597, 9.756, 16.502]]}, "run_times": ["melt and quench of 2 cells with the learned potential PET-MAD, 64 runs (168 atoms): 2,312 to 5,656 s each on 4 vCPUs (AMD EPYC, Intel Xeon).", "r²SCAN relaxation in VASP, 128 runs (168 atoms): 1,260 to 5,704 s each on 16 vCPUs (AMD EPYC, Intel Xeon).", "HSE06 single point in VASP, 4 runs (168 atoms): 2,047 to 4,325 s each on 16 vCPUs (AMD EPYC)."]}